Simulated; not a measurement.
{"formula": "RbNbO3", "space_group": "P4mm", "property": "elastic stiffness", "method": {"name": "r²SCAN, from the stresses under strains of about 1% with the atoms relaxed, at 0 K", "program": "dft", "known_error": "In our tests of r²SCAN on semiconductors and insulators without moments, the bulk modulus was typically 6% from the measured one (167 crystals), and the shear modulus 4%, mostly too high (57)."}, "notes": ["The constants are the independent ones, in Voigt's notation, with x along a and y in the plane of a and b.", "The first three moduli are a polycrystal's, as Hill's means of Reuss's and Voigt's bounds, and they give the sound speeds and the Debye temperature. The hydrostatic bulk modulus is a single crystal's, in the limit of zero pressure. The minimum conductivity is Cahill's estimate of what vibrations alone would carry in the same solid fully disordered, at high temperature, and isn't the crystal's.", "An elastically stable crystal can still have unstable vibrations.", "The remaining notes are on the crystal's structure and ground state.", "The measured crystal that matches it was made under high pressure, and may be only metastable at normal pressure.", "A real form can lie above another if it is made at high pressure or temperature. DFT can also misrank two forms, as r²SCAN puts rutile above anatase, and hcp Co above bcc.", "The gap in r²SCAN is typically 20 to 30% too narrow, by our tests."], "caution": "Some of these results are doubtful; see the notes after them.", "values": {"bulk_modulus_GPa": 62.2, "shear_modulus_GPa": 32.4, "young_modulus_GPa": 82.8, "poisson_ratio": 0.28, "elastically_stable": true, "elastic_constants_GPa": {"C11": 172, "C12": 110, "C13": 50.2, "C33": 37.4, "C44": 34.9, "C66": 73.1}, "density_g_per_cm3": 4.64, "hydrostatic_bulk_modulus_GPa": 35.3, "bulk_modulus_bounds_GPa": [35.3, 89.1], "shear_modulus_bounds_GPa": [24.9, 39.9], "universal_anisotropy_index": 4.5, "bulk_over_shear_modulus": 1.92, "young_moduli_along_x_y_z_GPa": [86.7, 86.7, 19.5], "linear_compressibilities_along_x_y_z_per_TPa": [-2.33, -2.33, 33.0], "longitudinal_sound_speed_km_per_s": 4.77, "transverse_sound_speed_km_per_s": 2.64, "mean_sound_speed_km_per_s": 2.95, "debye_temperature_K": 346, "minimum_lattice_thermal_conductivity_W_per_m_K": 0.87}, "structure": {"cell": {"a": 3.837, "c": 5.506}, "sites": [["Rb", "1a", 0, 0, 0], ["Nb", "1b", 0.5, 0.5, 0.5083], ["O", "1b", 0.5, 0.5, 0.1854], ["O", "2c", 0.5, 0, 0.5974]], "relaxed_in": "r²SCAN", "starting_structure": "a measured one from the Crystallography Open Database"}, "ground_state": {"method": "r²SCAN", "program": "dft", "energy_above_hull_meV_per_atom": 19, "magnetic_order": "none"}, "notes_on_the_results": {"notes": ["The crystal is so anisotropic that its polycrystal's moduli are only a rough guide.", "The remaining notes are on the crystal's structure and ground state.", "The crystal's relaxation moved far from the starting structure.", "Its volume ends 17% larger and its cell's c ends 28% longer than in the measured structure from which it began, which is beyond the usual error.", "The crystal lies 19 meV per atom above another structure of this formula, a measured one (COD 1530739) in space group P-1."]}, "run_times": {"this_property": ["r²SCAN relaxation in a fixed cell for the elastic constants, 5 runs (5 atoms, 216 k-points): from 7 s (4 steps) to 19 s (5 steps) on 4 vCPUs, summing to 63 s."]}}